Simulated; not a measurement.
{"formula": "Cs2ZnSiSe4", "space_group": "Fddd", "property": "refractive index and optical absorption", "method": {"name": "r²SCAN+rVV10 by independent particles, moved to HSE06's gap, without excitons, local fields, phonons or spin–orbit coupling", "program": "dft", "known_error": "In our tests on 54 crystals with direct gaps over 1.2 eV, it missed the refractive index measured below the gap by 3% on average, while Abbe numbers were about a quarter too high, and absorption near the edge was often only half the measured."}, "notes": ["The onsets share the error of HSE06's gap. In our tests on 150 semiconductors to which it gave 1 to 4 eV, HSE06 missed the measured gap by 0.3 eV on average, and was up to about 1 eV too narrow in ionic ones.", "The remaining notes are on the crystal's structure and ground state.", "The gap in r²SCAN+rVV10 is typically 20 to 30% too narrow, by our tests."], "structure": {"origin_choice": 2, "cell": {"a": 6.067, "b": 13.681, "c": 25.202}, "sites": [["Cs", "16g", 0.125, 0.125, 0.303], ["Zn", "8a", 0.125, 0.125, 0.125], ["Si", "8b", 0.125, 0.125, 0.625], ["Se", "32h", 0.1031, 0.282, 0.8235]], "relaxed_in": "r²SCAN+rVV10", "starting_structure": "a calculated one from the Alexandria database"}, "values": {"refractive_index_at_long_wavelengths": 2.08, "electronic_permittivity": 4.33, "refractive_index_at_589_nm": 2.16, "refractive_index_at_589_nm_by_polarisation": {"along a": 2.24, "along b": 2.11, "along c": 2.12}, "birefringence_at_long_wavelengths": 0.114, "birefringence_at_589_nm": 0.126, "abbe_number": 19, "onset_of_direct_absorption_at_1_per_μm_eV": 3.87, "onset_above_band_gap_eV": 0.37, "onset_of_direct_absorption_at_10_per_μm_eV": 4.69, "direct_absorption_at_589_nm_per_μm": 0, "efficiency_of_an_ideal_solar_cell_0.5_μm_thick_by_direct_absorption_percent": 0.2}, "ground_state": {"method": "r²SCAN+rVV10", "program": "dft", "energy_above_hull_meV_per_atom": 2, "magnetic_order": "none"}, "notes_on_the_results": {"notes": ["Every transition is moved up by 0.62 eV, which makes the least direct gap 3.54 eV, as in HSE06. The band gap in HSE06 is 3.50 eV, and without phonons nothing is absorbed between the two.", "The transition across r²SCAN+rVV10's least direct gap, at Γ, is forbidden or nearly so: its Kane energy 2|p|²/m is under 0.01 eV. The first transition at that point whose mean Kane energy is 1 eV or more lies 0.47 eV higher.", "Direct absorption that is under 1 per μm, but can still matter in a thick piece, begins at the least direct gap of 3.54 eV.", "The polarisations' onsets lie close together: their spread, from where one reaches 1 per μm to where all do, is 0.08 eV.", "Up to 11 eV, the mean ε₂, smoothed by 0.1 eV, has peaks of 0.67 at 4.2 eV, 8.4 at 6.3 eV, 7.6 at 7.2 eV and 7.2 at 7.9 eV."]}, "run_times": {"this_property": ["HSE06 single point with band energies (16 atoms, 24 k-points, bands at 3 k-points): 21 s on 32 vCPUs (Intel Xeon).", "r²SCAN+rVV10 single point with independent-particle optics (16 atoms, 40 k-points, 189 bands, k·p interpolation between the k-points): 76 s on 4 vCPUs (Intel Xeon).", "r²SCAN+rVV10 single point with independent-particle optics (16 atoms, 40 k-points, 1 k-point for the optics, 37 empty bands): 48 s on 4 vCPUs (Intel Xeon).", "Together these used 19 vCPU-minutes."]}}